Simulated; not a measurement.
{"material": "LaRh₃ on diamond(111)", "family": "contacts to diamond", "design": {"semiconductor": "diamond", "face": "(111)", "contact": "LaRh3", "termination": null}, "name": "LaRh₃ on diamond(111)", "semiconductor": "diamond", "semiconductor_face": "(111)", "contact": "LaRh3", "contact_structure": "relaxed from COD 1539391", "contact_space_group": "R-3m", "spin": "none, so any magnetic order is left out", "terminating_element": null, "segregated_element": null, "method": "Periodic cells of alternating semiconductor and contact, each with two interfaces and its own orientation of the contact, which takes the strain. The learned potential PET-MAD chose each cell's endings and arrangement. Our DFT code then relaxed all but the semiconductor's middle in r²SCAN (PAW, 480 eV). A barrier joins r²SCAN's Fermi level to the bulk's HSE06 band edges through the electrostatic potential in that middle, with spin–orbit coupling in the valence edge. It and the interface energy are means of the cell's two interfaces. The interface energy is against the bulk semiconductor and the strained contact, whose strain energy is the learned potential's, at the chemical potentials given, which are in the middle of any range that is left free, and against the pure element for any added atoms. That with no reservoir has each cell at the potentials that favour it least, of those that the two crystals allow. A relaxation has settled once its forces are under 0.12 eV/Å and the next step promises under 0.03 eV, or once they are under 0.35 eV/Å and two steps have gained under 0.03 eV.", "check_against_measurements": {"summary": "This method failed its comparison with measurements on such contacts. Against published hole barriers of 38 contacts on bare or terminated diamond, it was 0.62 eV off (root mean square), and 0.31 eV too high on average. The difference between two contacts or terminations was 0.66 eV off, which ties with the 0.67 eV of predicting none. Compounds and interface energies are unchecked. That comparison came before terminated faces were made to keep their order, and a rerun of most of those cases was no better. The calculated gap is 5.30 eV, against a measured 5.47 (as quoted by Baumann and Nemanich, Journal of Applied Physics 83, 2072, 1998). So these values are this method's, and aren't known to be a real contact's.", "properties": {}}, "notes": ["every interface is clean and at 0 K; the search lets the outer 3 to 4 Å of each crystal mix, which for a reactive metal can take up most or all of the contact, as that may be only 11 Å thick", "the search is short and can miss the lowest arrangement, and the barriers have no image lowering or band bending", "the k-mesh is shifted to leave out the zone's centre, so states at a band's very edge aren't sampled; a negative barrier means that the Fermi level lies in the band, and its size is rough", "VASP supplied the band edges' small steps from the k-mesh to the true extrema, and the spin–orbit shift"], "electron_barrier_eV": 4.02, "hole_barrier_eV": 1.28, "hse06_band_gap_eV": 5.3, "interface_energy_J_per_m2": 3.18, "interface_energy_with_no_reservoir_J_per_m2": 3.48, "values_are": "means over the cells", "cells_without_a_result": 0, "barrier_standard_error_eV": 0.08, "barrier_standard_error_is": "from these cells' scatter", "chemical_potentials_against_the_elements_eV": {"C": 0.0, "La": -1.1, "Rh": -0.37}, "cells": [{"contact_face": "(10-11)", "contact_strains_percent": [-3.0, -5.3], "area_angstrom2": 43.9, "formula": "C144La12Rh29", "electron_barrier_eV": 3.89, "hole_barrier_eV": 1.4, "interface_energy_J_per_m2": 3.49, "k_mesh": [6, 4, 1], "largest_force_eV_per_angstrom": 0.167, "relaxation_settled": true, "thickest_mixed_layer_angstrom": 0.0, "contact_atoms": 41, "contact_atoms_over_3.6_angstrom_from_the_semiconductors": 31, "structure_from_the_learned_potential": {"lattice_angstrom": [[-5.035, 0.0, 0.0], [2.518, -8.722, 0.0], [1.244, -1.516, 35.532]], "species": ["Rh", "Rh", "Rh", "Rh", "La", "La", "La", "Rh", "Rh", "C", "C", "C", "C", "C", "C", "C", "C", "C", "C", "C", "C", "C", "C", "C", "C", "C", "C", "C", "C", "C", "C", "C", "C", "C", "C", "C", "C", "C", "C", "C", "C", "C", "C", "C", "C", "C", "C", "C", "C", "C", "C", "C", "C", "C", "C", "C", "C", "C", "C", "C", "C", "C", "C", "C", "C", "C", "C", "C", "C", "C", "C", "C", "C", "C", "C", "C", "C", "C", "C", "C", "C", "C", "C", "C", "C", "C", "C", "C", "C", "C", "C", "C", "C", "C", "C", "C", "C", "C", "C", "C", "C", "C", "C", "C", "C", "C", "C", "C", "C", "C", "C", "C", "C", "C", "C", "C", "C", "C", "C", "C", "C", "C", "C", "C", "C", "C", "C", "C", "C", "C", "C", "C", "C", "C", "C", "C", "C", "C", "C", "C", "C", "C", "C", "C", "C", "C", "C", "C", "C", "C", "C", "C", "C", "Rh", "Rh", "La", "La", "La", "Rh", "Rh", "Rh", "Rh", "Rh", "Rh", "Rh", "La", "Rh", "La", "Rh", "La", "Rh", "Rh", "Rh", "Rh", "Rh", "Rh", "Rh", "La", "Rh", "La", "Rh", "La", "Rh", "Rh", "Rh"], "cartesian_positions_angstrom": [[-2.517, -1.008, -13.093], [-1.274, -7.385, -12.677], [1.277, -7.392, -12.678], [-2.524, -5.158, -12.13], [0.0, -1.516, -11.393], [-0.004, -4.956, -10.788], [0.002, -8.538, -10.464], [-2.525, -3.058, -10.367], [-2.522, -7.074, -10.227], [0.004, -1.444, -8.546], [-3.732, -3.62, -8.498], [-1.296, -3.62, -8.502], [-2.508, -1.496, -8.48], [-0.002, -5.823, -8.452], [-2.523, -5.858, -8.44], [1.305, -7.948, -8.42], [-1.305, -7.949, -8.412], [0.001, -2.89, -8.102], [-1.226, -0.73, -8.053], [1.261, -5.092, -8.042], [-3.793, -0.736, -8.053], [-1.268, -5.092, -8.048], [0.004, -7.241, -7.982], [-2.511, -2.908, -7.943], [-2.522, -7.256, -7.871], [0.006, -2.903, -6.447], [-1.257, -0.725, -6.43], [1.269, -5.083, -6.429], [-1.271, -5.079, -6.431], [-3.772, -0.734, -6.432], [-2.518, -2.907, -6.401], [0.001, -7.269, -6.398], [-2.513, -7.264, -6.36], [-0.002, -4.358, -5.938], [-1.255, -2.18, -5.924], [-2.52, -4.357, -5.915], [-3.777, -2.18, -5.927], [-2.52, -0.001, -5.919], [-5.028, -0.006, -5.908], [1.258, -6.535, -5.896], [-1.255, -6.532, -5.894], [-2.515, -4.357, -4.372], [-3.788, -2.183, -4.376], [-2.523, -0.002, -4.371], [-0.006, -4.36, -4.367], [-1.253, -2.178, -4.368], [-1.258, -6.529, -4.358], [0.001, -0.005, -4.371], [1.255, -6.534, -4.36], [-0.001, -1.447, -3.851], [1.257, -7.998, -3.864], [-0.0, -5.817, -3.848], [-2.524, -1.453, -3.864], [-1.262, -7.992, -3.863], [-2.521, -5.805, -3.851], [-3.776, -3.637, -3.861], [-1.263, -3.63, -3.855], [0.0, -1.454, -2.313], [1.259, -7.995, -2.313], [0.0, -5.814, -2.313], [-2.518, -1.454, -2.313], [-1.259, -7.995, -2.313], [-2.518, -5.814, -2.313], [-3.777, -3.634, -2.313], [-1.259, -3.634, -2.313], [-3.777, -0.727, -1.799], [-2.518, -7.268, -1.799], [1.259, -5.088, -1.799], [-1.259, -0.727, -1.799], [0.0, -7.268, -1.799], [-1.259, -5.088, -1.799], [-2.518, -2.907, -1.799], [0.0, -2.907, -1.799], [-3.777, -0.727, -0.257], [-2.518, -7.268, -0.257], [1.259, -5.088, -0.257], [-1.259, -0.727, -0.257], [0.0, -7.268, -0.257], [-1.259, -5.088, -0.257], [-2.518, -2.907, -0.257], [0.0, -2.907, -0.257], [-2.518, 0.0, 0.257], [-1.259, -6.541, 0.257], [-2.518, -4.361, 0.257], [0.0, 0.0, 0.257], [1.259, -6.541, 0.257], [0.0, -4.361, 0.257], [-1.259, -2.18, 0.257], [-3.777, -2.18, 0.257], [-2.518, 0.0, 1.799], [-1.259, -6.541, 1.799], [-2.518, -4.361, 1.799], [0.0, 0.0, 1.799], [1.259, -6.541, 1.799], [0.0, -4.361, 1.799], [-1.259, -2.18, 1.799], [-3.777, -2.18, 1.799], [1.259, -7.995, 2.313], [0.0, -5.814, 2.313], [-1.259, -3.634, 2.313], [-1.259, -7.995, 2.313], [-2.518, -5.814, 2.313], [-3.777, -3.634, 2.313], [0.0, -1.454, 2.313], [-2.518, -1.454, 2.313], [1.26, -7.997, 3.851], [0.005, -5.813, 3.86], [-1.262, -3.637, 3.857], [-1.256, -8.003, 3.85], [-2.517, -5.811, 3.86], [-3.777, -3.631, 3.852], [0.002, -1.455, 3.858], [-2.513, -1.448, 3.861], [-2.51, -7.275, 4.354], [-0.004, -7.277, 4.358], [-1.251, -0.725, 4.369], [-1.256, -5.087, 4.371], [1.261, -5.074, 4.37], [-2.523, -2.905, 4.374], [0.001, -2.909, 4.369], [-3.777, -0.733, 4.376], [-0.005, -7.272, 5.895], [-2.512, -7.274, 5.893], [1.254, -5.08, 5.909], [-1.263, -0.727, 5.914], [-2.523, -2.904, 5.929], [-1.266, -5.085, 5.917], [0.002, -2.904, 5.925], [-3.78, -0.733, 5.939], [1.26, -6.545, 6.351], [-1.259, -6.536, 6.399], [-1.26, -2.178, 6.404], [-2.514, -0.003, 6.427], [-2.521, -4.358, 6.432], [-0.009, -4.358, 6.43], [-0.012, -0.004, 6.428], [-3.781, -2.182, 6.452], [1.259, -6.539, 7.866], [-1.267, -2.176, 7.946], [-1.262, -6.567, 7.983], [0.0, -8.711, 8.04], [-2.528, -8.709, 8.043], [-2.544, -4.346, 8.053], [0.016, -4.347, 8.052], [-3.782, -2.192, 8.104], [0.042, -5.852, 8.416], [-2.562, -5.849, 8.418], [1.254, -7.939, 8.438], [-1.262, -7.984, 8.452], [-1.263, -3.584, 8.483], [-2.482, -1.461, 8.503], [-0.048, -1.461, 8.499], [-3.782, -3.639, 8.548], [1.256, -6.728, 10.236], [-1.259, -2.011, 10.369], [-1.256, -5.256, 10.469], [-3.778, -0.115, 10.795], [-3.775, -3.554, 11.406], [1.254, -8.648, 12.14], [-2.536, -6.409, 12.673], [0.013, -6.409, 12.688], [-1.265, -4.068, 13.1], [-0.001, -1.823, 13.345], [-2.513, -1.816, 13.373], [-1.27, -8.322, 13.874], [1.253, -4.558, 14.764], [-1.27, -5.96, 15.033], [1.249, -8.052, 15.397], [-3.785, -1.444, 15.733], [-1.265, -2.829, 16.079], [-1.266, -7.802, 16.951], [-0.011, -5.576, 17.393], [-2.526, -5.578, 17.396], [-3.785, -3.295, 17.769], [-2.522, -1.018, 18.139], [-0.008, -1.013, 18.149], [1.246, -7.514, 18.587], [-1.271, -3.762, 19.463], [1.243, -5.147, 19.805], [-1.272, -7.257, 20.131], [-1.272, -0.632, 20.505], [-3.789, -2.034, 20.779], [1.25, -6.995, 21.66], [-2.532, -4.773, 22.187], [-0.019, -4.777, 22.182]]}, "structure_relaxed_in_r2scan": {"lattice_angstrom": [[-5.035, 0.0, 0.0], [2.518, -8.722, 0.0], [1.271, -1.628, 35.433]], "species": ["Rh", "Rh", "Rh", "Rh", "La", "La", "La", "Rh", "Rh", "C", "C", "C", "C", "C", "C", "C", "C", "C", "C", "C", "C", "C", "C", "C", "C", "C", "C", "C", "C", "C", "C", "C", "C", "C", "C", "C", "C", "C", "C", "C", "C", "C", "C", "C", "C", "C", "C", "C", "C", "C", "C", "C", "C", "C", "C", "C", "C", "C", "C", "C", "C", "C", "C", "C", "C", "C", "C", "C", "C", "C", "C", "C", "C", "C", "C", "C", "C", "C", "C", "C", "C", "C", "C", "C", "C", "C", "C", "C", "C", "C", "C", "C", "C", "C", "C", "C", "C", "C", "C", "C", "C", "C", "C", "C", "C", "C", "C", "C", "C", "C", "C", "C", "C", "C", "C", "C", "C", "C", "C", "C", "C", "C", "C", "C", "C", "C", "C", "C", "C", "C", "C", "C", "C", "C", "C", "C", "C", "C", "C", "C", "C", "C", "C", "C", "C", "C", "C", "C", "C", "C", "C", "C", "C", "Rh", "Rh", "La", "La", "La", "Rh", "Rh", "Rh", "Rh", "Rh", "Rh", "Rh", "La", "Rh", "La", "Rh", "La", "Rh", "Rh", "Rh", "Rh", "Rh", "Rh", "Rh", "La", "Rh", "La", "Rh", "La", "Rh", "Rh", "Rh"], "cartesian_positions_angstrom": [[-2.525, -0.999, -13.06], [-1.29, -7.386, -12.734], [1.267, -7.361, -12.728], [-2.5, -5.196, -12.147], [-0.0, -1.514, -11.155], [0.012, -4.904, -10.734], [0.001, -8.497, -10.463], [-2.509, -3.028, -10.457], [-2.517, -7.036, -10.282], [0.0, -1.443, -8.523], [-3.74, -3.627, -8.503], [-1.297, -3.626, -8.503], [-2.518, -1.488, -8.482], [-0.003, -5.834, -8.443], [-2.52, -5.862, -8.456], [1.294, -7.964, -8.405], [-1.295, -7.963, -8.407], [-0.001, -2.902, -8.108], [-1.244, -0.735, -8.037], [1.259, -5.098, -8.055], [-3.792, -0.734, -8.038], [-1.265, -5.097, -8.056], [-0.001, -7.253, -7.981], [-2.519, -2.912, -7.954], [-2.518, -7.256, -7.877], [-0.0, -2.911, -6.451], [-1.262, -0.728, -6.428], [1.262, -5.084, -6.433], [-1.262, -5.083, -6.433], [-3.774, -0.725, -6.428], [-2.519, -2.91, -6.409], [0.001, -7.272, -6.401], [-2.518, -7.266, -6.368], [0.001, -4.358, -5.945], [-1.257, -2.184, -5.929], [-2.517, -4.363, -5.92], [-3.779, -2.182, -5.93], [-2.517, -0.003, -5.918], [-5.036, -0.002, -5.907], [1.26, -6.537, -5.901], [-1.258, -6.537, -5.901], [-2.518, -4.364, -4.369], [-3.781, -2.18, -4.372], [-2.516, -0.002, -4.368], [-0.001, -4.359, -4.376], [-1.254, -2.18, -4.371], [-1.255, -6.536, -4.36], [0.0, -0.007, -4.364], [1.255, -6.534, -4.361], [0.0, -1.455, -3.854], [1.26, -7.993, -3.854], [-0.0, -5.811, -3.851], [-2.518, -1.456, -3.861], [-1.258, -7.996, -3.855], [-2.518, -5.813, -3.852], [-3.778, -3.634, -3.862], [-1.26, -3.634, -3.862], [0.0, -1.454, -2.313], [1.259, -7.995, -2.313], [0.0, -5.814, -2.313], [-2.518, -1.454, -2.313], [-1.259, -7.995, -2.313], [-2.518, -5.814, -2.313], [-3.777, -3.634, -2.313], [-1.259, -3.634, -2.313], [-3.777, -0.727, -1.799], [-2.518, -7.268, -1.799], [1.259, -5.088, -1.799], [-1.259, -0.727, -1.799], [0.0, -7.268, -1.799], [-1.259, -5.088, -1.799], [-2.518, -2.907, -1.799], [0.0, -2.907, -1.799], [-3.777, -0.727, -0.257], [-2.518, -7.268, -0.257], [1.259, -5.088, -0.257], [-1.259, -0.727, -0.257], [0.0, -7.268, -0.257], [-1.259, -5.088, -0.257], [-2.518, -2.907, -0.257], [0.0, -2.907, -0.257], [-2.518, 0.0, 0.257], [-1.259, -6.541, 0.257], [-2.518, -4.361, 0.257], [0.0, 0.0, 0.257], [1.259, -6.541, 0.257], [0.0, -4.361, 0.257], [-1.259, -2.18, 0.257], [-3.777, -2.18, 0.257], [-2.518, 0.0, 1.799], [-1.259, -6.541, 1.799], [-2.518, -4.361, 1.799], [0.0, 0.0, 1.799], [1.259, -6.541, 1.799], [0.0, -4.361, 1.799], [-1.259, -2.18, 1.799], [-3.777, -2.18, 1.799], [1.259, -7.995, 2.313], [0.0, -5.814, 2.313], [-1.259, -3.634, 2.313], [-1.259, -7.995, 2.313], [-2.518, -5.814, 2.313], [-3.777, -3.634, 2.313], [0.0, -1.454, 2.313], [-2.518, -1.454, 2.313], [1.257, -7.997, 3.852], [-0.0, -5.813, 3.854], [-1.26, -3.629, 3.86], [-1.26, -7.998, 3.852], [-2.515, -5.815, 3.855], [-3.777, -3.634, 3.854], [0.001, -1.453, 3.862], [-2.517, -1.454, 3.862], [-2.516, -7.274, 4.361], [-0.005, -7.273, 4.36], [-1.259, -0.724, 4.369], [-1.258, -5.082, 4.366], [1.26, -5.082, 4.361], [-2.524, -2.907, 4.371], [0.005, -2.907, 4.372], [-3.776, -0.728, 4.377], [-0.006, -7.273, 5.901], [-2.517, -7.272, 5.902], [1.259, -5.083, 5.905], [-1.259, -0.728, 5.92], [-2.523, -2.905, 5.929], [-1.26, -5.082, 5.916], [-0.0, -2.906, 5.929], [-3.777, -0.728, 5.946], [1.256, -6.543, 6.362], [-1.262, -6.534, 6.403], [-1.261, -2.18, 6.409], [-2.513, -0.004, 6.431], [-2.516, -4.36, 6.429], [-0.003, -4.362, 6.428], [-0.005, -0.004, 6.431], [-3.779, -2.176, 6.449], [1.259, -6.549, 7.873], [-1.258, -2.173, 7.954], [-1.259, -6.559, 7.981], [0.007, -8.712, 8.054], [-2.523, -8.712, 8.054], [-2.532, -4.352, 8.038], [0.015, -4.352, 8.037], [-3.776, -2.186, 8.107], [0.035, -5.844, 8.404], [-2.553, -5.844, 8.403], [1.26, -7.942, 8.453], [-1.258, -7.978, 8.441], [-1.258, -3.598, 8.481], [-2.481, -1.461, 8.504], [-0.034, -1.461, 8.503], [-3.776, -3.644, 8.522], [1.257, -6.769, 10.278], [-1.266, -2.053, 10.46], [-1.261, -5.306, 10.46], [-3.79, -0.175, 10.736], [-3.775, -3.564, 11.154], [1.241, -8.597, 12.149], [-2.532, -6.426, 12.727], [0.025, -6.406, 12.736], [-1.256, -4.069, 13.053], [-0.002, -1.809, 13.207], [-2.522, -1.829, 13.228], [-1.234, -8.356, 13.896], [1.262, -4.517, 14.712], [-1.256, -5.969, 15.031], [1.262, -8.087, 15.363], [-3.778, -1.492, 15.665], [-1.256, -2.895, 15.993], [-1.273, -7.817, 16.872], [0.011, -5.642, 17.392], [-2.508, -5.627, 17.405], [-3.774, -3.343, 17.718], [-2.524, -1.045, 18.042], [-0.007, -1.06, 18.03], [1.276, -7.591, 18.569], [-1.257, -3.795, 19.442], [1.265, -5.194, 19.772], [-1.26, -7.324, 20.074], [-1.258, -0.725, 20.402], [-3.774, -2.174, 20.722], [1.234, -7.061, 21.533], [-2.506, -4.891, 22.226], [0.015, -4.866, 22.22]]}}, {"contact_face": "(10-11)", "contact_strains_percent": [-3.0, -5.3], "area_angstrom2": 43.9, "formula": "C144La12Rh29", "electron_barrier_eV": 3.9, "hole_barrier_eV": 1.4, "interface_energy_J_per_m2": 3.45, "k_mesh": [6, 4, 1], "largest_force_eV_per_angstrom": 0.339, "relaxation_settled": true, "thickest_mixed_layer_angstrom": 0.0, "contact_atoms": 41, "contact_atoms_over_3.6_angstrom_from_the_semiconductors": 31, "structure_from_the_learned_potential": {"lattice_angstrom": [[-5.035, 0.0, 0.0], [2.518, -8.722, 0.0], [2.58, -1.613, 35.526]], "species": ["Rh", "Rh", "Rh", "Rh", "La", "Rh", "La", "La", "Rh", "C", "C", "C", "C", "C", "C", "C", "C", "C", "C", "C", "C", "C", "C", "C", "C", "C", "C", "C", "C", "C", "C", "C", "C", "C", "C", "C", "C", "C", "C", "C", "C", "C", "C", "C", "C", "C", "C", "C", "C", "C", "C", "C", "C", "C", "C", "C", "C", "C", "C", "C", "C", "C", "C", "C", "C", "C", "C", "C", "C", "C", "C", "C", "C", "C", "C", "C", "C", "C", "C", "C", "C", "C", "C", "C", "C", "C", "C", "C", "C", "C", "C", "C", "C", "C", "C", "C", "C", "C", "C", "C", "C", "C", "C", "C", "C", "C", "C", "C", "C", "C", "C", "C", "C", "C", "C", "C", "C", "C", "C", "C", "C", "C", "C", "C", "C", "C", "C", "C", "C", "C", "C", "C", "C", "C", "C", "C", "C", "C", "C", "C", "C", "C", "C", "C", "C", "C", "C", "C", "C", "C", "C", "C", "C", "Rh", "La", "La", "Rh", "La", "Rh", "Rh", "Rh", "Rh", "Rh", "Rh", "Rh", "La", "Rh", "La", "Rh", "La", "Rh", "Rh", "Rh", "Rh", "Rh", "Rh", "Rh", "La", "Rh", "La", "Rh", "La", "Rh", "Rh", "Rh"], "cartesian_positions_angstrom": [[-0.037, -3.645, -12.97], [1.243, -6.01, -12.674], [-1.318, -5.962, -12.518], [-2.518, -8.209, -12.533], [-2.492, -3.01, -10.903], [-0.012, -1.543, -10.81], [-0.003, -8.437, -10.824], [0.046, -4.82, -10.437], [-2.515, -7.028, -10.195], [-0.001, -1.467, -8.585], [-2.516, -1.447, -8.532], [-1.265, -3.651, -8.475], [-3.764, -3.646, -8.468], [1.298, -7.959, -8.439], [-1.289, -7.958, -8.436], [-2.517, -5.842, -8.404], [0.002, -5.843, -8.343], [-3.785, -0.731, -8.074], [-1.248, -0.73, -8.074], [-2.513, -2.912, -8.042], [0.002, -2.917, -8.04], [0.006, -7.264, -7.982], [1.263, -5.095, -7.967], [-1.257, -5.097, -7.972], [-2.514, -7.267, -7.884], [-3.787, -0.726, -6.44], [-1.252, -0.726, -6.446], [0.008, -2.899, -6.438], [-2.512, -2.902, -6.427], [0.0, -7.286, -6.388], [1.268, -5.087, -6.392], [-1.259, -5.086, -6.392], [-2.522, -7.267, -6.363], [-3.771, -2.176, -5.932], [-1.252, -2.177, -5.934], [-2.519, -0.015, -5.925], [-0.003, -0.004, -5.909], [0.005, -4.353, -5.912], [-2.514, -4.356, -5.904], [-1.26, -6.547, -5.888], [1.256, -6.543, -5.882], [-1.257, -2.176, -4.376], [-3.776, -2.178, -4.371], [-5.035, -0.009, -4.362], [0.002, -4.353, -4.365], [-2.522, -0.009, -4.368], [1.253, -6.544, -4.347], [-1.255, -6.54, -4.351], [-2.513, -4.359, -4.361], [-0.002, -1.455, -3.853], [1.256, -8.006, -3.85], [-0.001, -5.809, -3.842], [-2.514, -1.456, -3.856], [-1.261, -7.998, -3.851], [-2.518, -5.816, -3.845], [-3.773, -3.632, -3.852], [-1.256, -3.625, -3.854], [0.0, -1.454, -2.313], [1.259, -7.995, -2.313], [0.0, -5.814, -2.313], [-2.518, -1.454, -2.313], [-1.259, -7.995, -2.313], [-2.518, -5.814, -2.313], [-3.777, -3.634, -2.313], [-1.259, -3.634, -2.313], [-3.777, -0.727, -1.799], [-2.518, -7.268, -1.799], [1.259, -5.088, -1.799], [-1.259, -0.727, -1.799], [0.0, -7.268, -1.799], [-1.259, -5.088, -1.799], [-2.518, -2.907, -1.799], [0.0, -2.907, -1.799], [-3.777, -0.727, -0.257], [-2.518, -7.268, -0.257], [1.259, -5.088, -0.257], [-1.259, -0.727, -0.257], [0.0, -7.268, -0.257], [-1.259, -5.088, -0.257], [-2.518, -2.907, -0.257], [0.0, -2.907, -0.257], [-2.518, 0.0, 0.257], [-1.259, -6.541, 0.257], [-2.518, -4.361, 0.257], [0.0, 0.0, 0.257], [1.259, -6.541, 0.257], [0.0, -4.361, 0.257], [-1.259, -2.18, 0.257], [-3.777, -2.18, 0.257], [-2.518, 0.0, 1.799], [-1.259, -6.541, 1.799], [-2.518, -4.361, 1.799], [0.0, 0.0, 1.799], [1.259, -6.541, 1.799], [0.0, -4.361, 1.799], [-1.259, -2.18, 1.799], [-3.777, -2.18, 1.799], [1.259, -7.995, 2.313], [0.0, -5.814, 2.313], [-1.259, -3.634, 2.313], [-1.259, -7.995, 2.313], [-2.518, -5.814, 2.313], [-3.777, -3.634, 2.313], [0.0, -1.454, 2.313], [-2.518, -1.454, 2.313], [1.254, -7.991, 3.852], [-0.006, -5.81, 3.857], [-1.256, -3.636, 3.855], [-1.266, -7.988, 3.852], [-2.516, -5.814, 3.856], [-3.774, -3.639, 3.852], [0.0, -1.455, 3.845], [-2.517, -1.459, 3.843], [0.004, -2.913, 4.363], [-1.262, -0.729, 4.35], [-3.772, -0.728, 4.353], [-2.516, -2.914, 4.366], [-0.005, -7.258, 4.368], [-2.525, -7.26, 4.365], [1.257, -5.091, 4.373], [-1.261, -5.088, 4.375], [-1.261, -0.725, 5.886], [-3.773, -0.728, 5.89], [-0.002, -2.916, 5.905], [-2.519, -2.918, 5.912], [-2.522, -7.259, 5.912], [-0.003, -7.257, 5.927], [-1.265, -5.089, 5.934], [1.256, -5.09, 5.933], [2.52, -8.723, 6.361], [-0.001, -8.705, 6.393], [-1.254, -2.183, 6.396], [-3.785, -2.185, 6.393], [-0.004, -4.368, 6.43], [-1.268, -6.539, 6.445], [1.261, -6.537, 6.443], [-2.523, -4.368, 6.445], [-2.519, -8.725, 7.884], [-1.258, -2.176, 7.97], [-3.78, -2.175, 7.97], [-2.52, -0.008, 7.984], [-2.518, -4.35, 8.046], [0.0, -4.36, 8.044], [1.263, -6.535, 8.073], [-1.272, -6.538, 8.075], [-2.519, -1.433, 8.334], [-0.001, -1.427, 8.407], [-1.295, -8.033, 8.439], [1.292, -8.031, 8.439], [-1.247, -3.62, 8.473], [-3.788, -3.618, 8.474], [-0.007, -5.822, 8.536], [-2.52, -5.802, 8.588], [-0.005, -0.251, 10.207], [-2.506, -2.428, 10.446], [-0.001, -7.538, 10.821], [-2.518, -5.718, 10.808], [0.009, -4.239, 10.91], [-2.518, -7.765, 12.532], [-1.236, -1.267, 12.597], [-3.795, -1.266, 12.597], [-2.512, -3.61, 12.961], [-1.24, -5.795, 13.451], [1.245, -5.791, 13.457], [0.006, -8.069, 13.829], [0.008, -3.144, 14.591], [-2.514, -1.72, 14.967], [-2.515, -8.385, 15.486], [-0.002, -6.291, 15.79], [-2.512, -4.858, 16.074], [0.003, -8.646, 16.961], [-1.249, -2.164, 17.318], [-3.768, -2.161, 17.333], [0.011, -4.433, 17.764], [1.265, -6.706, 18.189], [-1.253, -6.702, 18.212], [-2.516, -8.943, 18.557], [-2.494, -4.004, 19.457], [0.019, -2.575, 19.736], [-2.521, -0.476, 20.031], [-2.515, -7.149, 20.553], [0.028, -5.717, 20.936], [-0.028, -0.798, 21.694], [-3.748, -3.051, 22.055], [-1.199, -3.09, 22.095]]}, "structure_relaxed_in_r2scan": {"lattice_angstrom": [[-5.035, 0.0, 0.0], [2.518, -8.722, 0.0], [2.534, -1.383, 35.537]], "species": ["Rh", "Rh", "Rh", "Rh", "La", "Rh", "La", "La", "Rh", "C", "C", "C", "C", "C", "C", "C", "C", "C", "C", "C", "C", "C", "C", "C", "C", "C", "C", "C", "C", "C", "C", "C", "C", "C", "C", "C", "C", "C", "C", "C", "C", "C", "C", "C", "C", "C", "C", "C", "C", "C", "C", "C", "C", "C", "C", "C", "C", "C", "C", "C", "C", "C", "C", "C", "C", "C", "C", "C", "C", "C", "C", "C", "C", "C", "C", "C", "C", "C", "C", "C", "C", "C", "C", "C", "C", "C", "C", "C", "C", "C", "C", "C", "C", "C", "C", "C", "C", "C", "C", "C", "C", "C", "C", "C", "C", "C", "C", "C", "C", "C", "C", "C", "C", "C", "C", "C", "C", "C", "C", "C", "C", "C", "C", "C", "C", "C", "C", "C", "C", "C", "C", "C", "C", "C", "C", "C", "C", "C", "C", "C", "C", "C", "C", "C", "C", "C", "C", "C", "C", "C", "C", "C", "C", "Rh", "La", "La", "Rh", "La", "Rh", "Rh", "Rh", "Rh", "Rh", "Rh", "Rh", "La", "Rh", "La", "Rh", "La", "Rh", "Rh", "Rh", "Rh", "Rh", "Rh", "Rh", "La", "Rh", "La", "Rh", "La", "Rh", "Rh", "Rh"], "cartesian_positions_angstrom": [[0.002, -3.826, -13.056], [1.294, -6.114, -12.673], [-1.247, -6.133, -12.569], [-2.514, -8.325, -12.558], [-2.5, -3.109, -10.87], [-0.007, -1.759, -10.905], [0.006, -8.594, -10.706], [0.013, -4.912, -10.424], [-2.516, -6.894, -10.332], [-0.006, -1.472, -8.609], [-2.522, -1.454, -8.534], [-1.256, -3.65, -8.46], [-3.776, -3.648, -8.456], [1.286, -7.956, -8.468], [-1.286, -7.959, -8.463], [-2.519, -5.848, -8.444], [0.0, -5.826, -8.284], [-3.792, -0.733, -8.092], [-1.253, -0.731, -8.091], [-2.515, -2.91, -8.042], [0.0, -2.909, -8.04], [0.0, -7.267, -8.007], [1.266, -5.089, -7.976], [-1.268, -5.09, -7.977], [-2.517, -7.268, -7.919], [-3.785, -0.722, -6.46], [-1.256, -0.719, -6.464], [-0.002, -2.897, -6.443], [-2.517, -2.9, -6.434], [0.0, -7.277, -6.395], [1.263, -5.087, -6.392], [-1.264, -5.081, -6.393], [-2.519, -7.266, -6.388], [-3.777, -2.173, -5.945], [-1.26, -2.169, -5.945], [-2.521, -0.008, -5.94], [-0.002, 0.0, -5.924], [0.001, -4.35, -5.916], [-2.52, -4.346, -5.911], [-1.258, -6.54, -5.895], [1.257, -6.543, -5.891], [-1.26, -2.178, -4.383], [-3.774, -2.173, -4.382], [-5.033, -0.004, -4.372], [-0.001, -4.351, -4.367], [-2.521, -0.007, -4.378], [1.256, -6.544, -4.353], [-1.258, -6.54, -4.357], [-2.519, -4.354, -4.363], [-0.001, -1.453, -3.861], [1.256, -8.003, -3.858], [-0.001, -5.808, -3.851], [-2.515, -1.454, -3.861], [-1.257, -7.996, -3.857], [-2.519, -5.811, -3.848], [-3.778, -3.624, -3.857], [-1.26, -3.627, -3.857], [0.0, -1.454, -2.313], [1.259, -7.995, -2.313], [0.0, -5.814, -2.313], [-2.518, -1.454, -2.313], [-1.259, -7.995, -2.313], [-2.518, -5.814, -2.313], [-3.777, -3.634, -2.313], [-1.259, -3.634, -2.313], [-3.777, -0.727, -1.799], [-2.518, -7.268, -1.799], [1.259, -5.088, -1.799], [-1.259, -0.727, -1.799], [0.0, -7.268, -1.799], [-1.259, -5.088, -1.799], [-2.518, -2.907, -1.799], [0.0, -2.907, -1.799], [-3.777, -0.727, -0.257], [-2.518, -7.268, -0.257], [1.259, -5.088, -0.257], [-1.259, -0.727, -0.257], [0.0, -7.268, -0.257], [-1.259, -5.088, -0.257], [-2.518, -2.907, -0.257], [0.0, -2.907, -0.257], [-2.518, 0.0, 0.257], [-1.259, -6.541, 0.257], [-2.518, -4.361, 0.257], [0.0, 0.0, 0.257], [1.259, -6.541, 0.257], [0.0, -4.361, 0.257], [-1.259, -2.18, 0.257], [-3.777, -2.18, 0.257], [-2.518, 0.0, 1.799], [-1.259, -6.541, 1.799], [-2.518, -4.361, 1.799], [0.0, 0.0, 1.799], [1.259, -6.541, 1.799], [0.0, -4.361, 1.799], [-1.259, -2.18, 1.799], [-3.777, -2.18, 1.799], [1.259, -7.995, 2.313], [0.0, -5.814, 2.313], [-1.259, -3.634, 2.313], [-1.259, -7.995, 2.313], [-2.518, -5.814, 2.313], [-3.777, -3.634, 2.313], [0.0, -1.454, 2.313], [-2.518, -1.454, 2.313], [1.259, -7.988, 3.858], [0.0, -5.814, 3.86], [-1.259, -3.635, 3.857], [-1.257, -7.988, 3.858], [-2.516, -5.812, 3.862], [-3.778, -3.638, 3.856], [0.001, -1.45, 3.85], [-2.516, -1.455, 3.851], [0.0, -2.908, 4.36], [-1.261, -0.722, 4.36], [-3.772, -0.723, 4.359], [-2.519, -2.912, 4.363], [0.001, -7.26, 4.378], [-2.517, -7.261, 4.372], [1.256, -5.09, 4.377], [-1.255, -5.088, 4.376], [-1.258, -0.722, 5.898], [-3.775, -0.722, 5.898], [0.003, -2.913, 5.906], [-2.514, -2.916, 5.913], [-2.516, -7.258, 5.924], [-0.0, -7.252, 5.941], [-1.256, -5.082, 5.938], [1.259, -5.086, 5.939], [2.519, -8.714, 6.387], [0.001, -8.706, 6.393], [-1.252, -2.181, 6.391], [-3.777, -2.182, 6.39], [0.003, -4.359, 6.431], [-1.264, -6.533, 6.457], [1.265, -6.537, 6.456], [-2.517, -4.368, 6.443], [-2.513, -8.721, 7.918], [-1.246, -2.177, 7.973], [-3.782, -2.175, 7.973], [-2.514, -0.001, 8.004], [-2.512, -4.351, 8.039], [0.005, -4.355, 8.04], [1.267, -6.533, 8.086], [-1.267, -6.532, 8.088], [-2.514, -1.442, 8.282], [0.003, -1.419, 8.446], [-1.281, -8.029, 8.461], [1.289, -8.029, 8.46], [-1.254, -3.615, 8.456], [-3.772, -3.615, 8.454], [0.0, -5.81, 8.533], [-2.518, -5.791, 8.604], [0.002, -0.389, 10.339], [-2.512, -2.372, 10.421], [0.001, -7.415, 10.699], [-2.508, -5.535, 10.91], [-0.003, -4.178, 10.87], [-2.515, -7.71, 12.584], [-1.249, -1.186, 12.608], [-3.793, -1.201, 12.616], [-2.521, -3.484, 13.053], [-1.254, -5.658, 13.451], [1.241, -5.673, 13.412], [-0.012, -7.92, 13.695], [0.0, -3.073, 14.641], [-2.522, -1.534, 15.004], [-2.518, -8.295, 15.474], [0.007, -6.284, 15.782], [-2.52, -4.756, 16.067], [0.015, -8.595, 17.047], [-1.253, -2.103, 17.334], [-3.769, -2.092, 17.349], [0.005, -4.361, 17.765], [1.26, -6.615, 18.19], [-1.26, -6.627, 18.181], [-2.525, -8.846, 18.497], [-2.502, -3.959, 19.464], [0.004, -2.442, 19.746], [-2.506, -0.425, 20.066], [-2.506, -7.162, 20.523], [0.022, -5.631, 20.891], [0.02, -0.774, 21.812], [-3.764, -3.034, 22.077], [-1.227, -3.013, 22.127]]}}, {"contact_face": "(0001)", "contact_strains_percent": [-5.3, -5.3], "area_angstrom2": 22.0, "formula": "C80La7Rh20", "electron_barrier_eV": 4.08, "hole_barrier_eV": 1.22, "interface_energy_J_per_m2": 2.88, "k_mesh": [6, 6, 1], "largest_force_eV_per_angstrom": 0.235, "relaxation_settled": true, "thickest_mixed_layer_angstrom": 0.0, "contact_atoms": 27, "contact_atoms_over_3.6_angstrom_from_the_semiconductors": 21, "structure_from_the_learned_potential": {"lattice_angstrom": [[5.035, 0.0, 0.0], [-2.518, 4.361, 0.0], [-2.79, 1.395, 41.774]], "species": ["Rh", "Rh", "Rh", "La", "Rh", "Rh", "C", "C", "C", "C", "C", "C", "C", "C", "C", "C", "C", "C", "C", "C", "C", "C", "C", "C", "C", "C", "C", "C", "C", "C", "C", "C", "C", "C", "C", "C", "C", "C", "C", "C", "C", "C", "C", "C", "C", "C", "C", "C", "C", "C", "C", "C", "C", "C", "C", "C", "C", "C", "C", "C", "C", "C", "C", "C", "C", "C", "C", "C", "C", "C", "C", "C", "C", "C", "C", "C", "C", "C", "C", "C", "C", "C", "C", "C", "C", "C", "Rh", "Rh", "La", "Rh", "Rh", "Rh", "La", "Rh", "La", "Rh", "Rh", "Rh", "Rh", "La", "Rh", "Rh", "Rh", "Rh", "La", "Rh", "La"], "cartesian_positions_angstrom": [[1.314, 3.594, -15.04], [0.069, 1.437, -15.027], [-1.174, 3.591, -14.671], [2.49, 1.472, -12.924], [4.921, 0.064, -12.701], [0.003, 2.906, -12.204], [-0.007, 0.003, -10.589], [-1.226, 2.199, -10.496], [-0.006, 4.322, -10.496], [1.233, 2.199, -10.492], [1.243, 0.722, -10.089], [2.519, 2.923, -10.089], [3.778, 0.721, -10.082], [0.004, 2.904, -9.93], [2.519, 2.909, -8.485], [3.772, 0.728, -8.481], [1.255, 0.728, -8.483], [0.001, 2.91, -8.412], [2.515, 1.452, -7.978], [1.266, 3.637, -7.958], [-0.005, 1.443, -7.958], [-1.266, 3.634, -7.959], [2.516, 1.454, -6.42], [1.263, 3.633, -6.412], [-0.001, 1.449, -6.41], [-1.265, 3.633, -6.418], [2.514, -0.001, -5.91], [3.774, 2.18, -5.91], [1.259, 2.178, -5.905], [5.036, -0.003, -5.898], [2.517, -0.002, -4.368], [3.777, 2.182, -4.369], [1.256, 2.182, -4.367], [5.036, -0.001, -4.361], [1.262, 0.729, -3.85], [-0.001, 2.908, -3.85], [3.774, 0.729, -3.858], [2.518, 2.904, -3.852], [1.259, 0.727, -2.313], [0.0, 2.907, -2.313], [3.777, 0.727, -2.313], [2.518, 2.907, -2.313], [2.518, 1.454, -1.799], [1.259, 3.634, -1.799], [0.0, 1.454, -1.799], [-1.259, 3.634, -1.799], [2.518, 1.454, -0.257], [1.259, 3.634, -0.257], [0.0, 1.454, -0.257], [-1.259, 3.634, -0.257], [-1.259, 2.18, 0.257], [-2.518, 4.361, 0.257], [1.259, 2.18, 0.257], [0.0, 4.361, 0.257], [-1.259, 2.18, 1.799], [-2.518, 4.361, 1.799], [1.259, 2.18, 1.799], [0.0, 4.361, 1.799], [0.0, 2.907, 2.313], [1.259, 0.727, 2.313], [2.518, 2.907, 2.313], [3.777, 0.727, 2.313], [0.004, 2.913, 3.847], [1.264, 0.73, 3.856], [2.525, 2.911, 3.858], [3.781, 0.731, 3.858], [-1.249, 3.636, 4.364], [1.258, 3.634, 4.364], [0.005, 1.464, 4.364], [2.52, 1.456, 4.372], [-1.252, 3.636, 5.905], [1.256, 3.632, 5.906], [0.003, 1.465, 5.908], [2.52, 1.459, 5.931], [2.522, 4.367, 6.366], [1.261, 2.186, 6.433], [-1.251, 2.188, 6.432], [0.006, 4.363, 6.433], [-0.005, -0.0, 7.883], [1.245, 2.189, 8.036], [0.004, 4.355, 8.038], [-1.241, 2.197, 8.039], [2.517, 2.943, 8.441], [1.223, 0.708, 8.44], [3.812, 0.717, 8.445], [0.006, 2.915, 8.538], [-0.005, -0.002, 10.166], [0.062, 2.994, 10.649], [2.515, 1.468, 10.867], [-0.076, 1.372, 12.674], [-1.357, 3.569, 12.802], [1.189, 3.584, 13.059], [2.396, 1.37, 14.493], [-0.15, 2.804, 15.235], [2.386, 4.265, 16.067], [3.632, 2.074, 17.613], [1.116, 2.073, 17.604], [-0.139, 4.252, 17.629], [2.366, 1.345, 19.847], [2.37, 4.245, 19.853], [-0.143, 2.785, 19.858], [1.1, 2.056, 22.09], [-0.148, 4.247, 22.089], [3.618, 2.077, 22.094], [2.346, 4.254, 23.644], [2.35, 1.343, 24.47], [-0.186, 2.808, 25.215]]}, "structure_relaxed_in_r2scan": {"lattice_angstrom": [[5.035, 0.0, 0.0], [-2.518, 4.361, 0.0], [-2.87, 1.4, 42.01]], "species": ["Rh", "Rh", "Rh", "La", "Rh", "Rh", "C", "C", "C", "C", "C", "C", "C", "C", "C", "C", "C", "C", "C", "C", "C", "C", "C", "C", "C", "C", "C", "C", "C", "C", "C", "C", "C", "C", "C", "C", "C", "C", "C", "C", "C", "C", "C", "C", "C", "C", "C", "C", "C", "C", "C", "C", "C", "C", "C", "C", "C", "C", "C", "C", "C", "C", "C", "C", "C", "C", "C", "C", "C", "C", "C", "C", "C", "C", "C", "C", "C", "C", "C", "C", "C", "C", "C", "C", "C", "C", "Rh", "Rh", "La", "Rh", "Rh", "Rh", "La", "Rh", "La", "Rh", "Rh", "Rh", "Rh", "La", "Rh", "Rh", "Rh", "Rh", "La", "Rh", "La"], "cartesian_positions_angstrom": [[1.445, 3.535, -15.13], [0.181, 1.368, -15.088], [-1.045, 3.529, -14.66], [2.501, 1.461, -12.853], [4.961, 0.03, -12.763], [-0.011, 2.91, -12.198], [-0.005, -0.006, -10.608], [-1.221, 2.196, -10.506], [-0.004, 4.309, -10.506], [1.218, 2.196, -10.51], [1.241, 0.714, -10.107], [2.514, 2.915, -10.107], [3.785, 0.714, -10.104], [-0.001, 2.901, -9.922], [2.521, 2.921, -8.494], [3.782, 0.734, -8.493], [1.265, 0.734, -8.494], [0.0, 2.912, -8.422], [2.522, 1.465, -7.994], [1.263, 3.644, -7.963], [0.006, 1.453, -7.964], [-1.261, 3.646, -7.96], [2.515, 1.468, -6.434], [1.261, 3.654, -6.417], [-0.007, 1.458, -6.418], [-1.269, 3.652, -6.414], [2.514, 0.017, -5.911], [3.77, 2.193, -5.912], [1.255, 2.194, -5.919], [5.031, 0.014, -5.894], [2.512, 0.009, -4.366], [3.767, 2.187, -4.367], [1.252, 2.188, -4.373], [5.029, 0.008, -4.358], [1.254, 0.737, -3.854], [-0.007, 2.915, -3.857], [3.769, 0.735, -3.852], [2.509, 2.914, -3.854], [1.259, 0.727, -2.313], [0.0, 2.907, -2.313], [3.777, 0.727, -2.313], [2.518, 2.907, -2.313], [2.518, 1.454, -1.799], [1.259, 3.634, -1.799], [0.0, 1.454, -1.799], [-1.259, 3.634, -1.799], [2.518, 1.454, -0.257], [1.259, 3.634, -0.257], [0.0, 1.454, -0.257], [-1.259, 3.634, -0.257], [-1.259, 2.18, 0.257], [-2.518, 4.361, 0.257], [1.259, 2.18, 0.257], [0.0, 4.361, 0.257], [-1.259, 2.18, 1.799], [-2.518, 4.361, 1.799], [1.259, 2.18, 1.799], [0.0, 4.361, 1.799], [0.0, 2.907, 2.313], [1.259, 0.727, 2.313], [2.518, 2.907, 2.313], [3.777, 0.727, 2.313], [0.001, 2.908, 3.848], [1.264, 0.728, 3.857], [2.521, 2.909, 3.859], [3.778, 0.727, 3.858], [-1.251, 3.633, 4.365], [1.255, 3.631, 4.364], [0.003, 1.459, 4.364], [2.521, 1.456, 4.375], [-1.251, 3.634, 5.909], [1.256, 3.633, 5.908], [0.004, 1.46, 5.91], [2.523, 1.455, 5.934], [2.52, 4.362, 6.367], [1.263, 2.182, 6.434], [-1.254, 2.183, 6.436], [0.003, 4.363, 6.438], [-0.003, 0.004, 7.866], [1.243, 2.191, 8.047], [-0.003, 4.35, 8.048], [-1.25, 2.192, 8.049], [2.512, 2.956, 8.45], [1.216, 0.708, 8.45], [3.814, 0.708, 8.45], [-0.003, 2.91, 8.548], [-0.012, 0.015, 10.146], [-0.007, 3.023, 10.701], [2.503, 1.489, 10.789], [-0.029, 1.261, 12.593], [-1.296, 3.478, 13.053], [1.224, 3.48, 13.043], [2.469, 1.283, 14.546], [-0.044, 2.704, 15.336], [2.46, 4.182, 16.14], [3.702, 2.002, 17.722], [1.182, 2.004, 17.767], [-0.07, 4.185, 17.716], [2.491, 1.235, 19.943], [2.43, 4.182, 19.965], [-0.142, 2.76, 19.986], [1.155, 2.007, 22.171], [-0.108, 4.188, 22.209], [3.671, 2.013, 22.211], [2.396, 4.199, 23.784], [2.403, 1.293, 24.602], [-0.137, 2.751, 25.389]]}}, {"contact_face": "(0001)", "contact_strains_percent": [-5.3, -5.3], "area_angstrom2": 22.0, "formula": "C80La7Rh20", "electron_barrier_eV": 4.21, "hole_barrier_eV": 1.08, "interface_energy_J_per_m2": 2.87, "rough_electron_barriers_at_the_semiconductors_upper_and_lower_faces_from_the_field_in_its_middle_eV": [4.29, 4.14], "k_mesh": [6, 6, 1], "largest_force_eV_per_angstrom": 0.248, "relaxation_settled": true, "thickest_mixed_layer_angstrom": 0.0, "contact_atoms": 27, "contact_atoms_over_3.6_angstrom_from_the_semiconductors": 21, "structure_from_the_learned_potential": {"lattice_angstrom": [[5.035, 0.0, 0.0], [-2.518, 4.361, 0.0], [-2.598, 1.411, 41.772]], "species": ["Rh", "Rh", "Rh", "La", "Rh", "Rh", "C", "C", "C", "C", "C", "C", "C", "C", "C", "C", "C", "C", "C", "C", "C", "C", "C", "C", "C", "C", "C", "C", "C", "C", "C", "C", "C", "C", "C", "C", "C", "C", "C", "C", "C", "C", "C", "C", "C", "C", "C", "C", "C", "C", "C", "C", "C", "C", "C", "C", "C", "C", "C", "C", "C", "C", "C", "C", "C", "C", "C", "C", "C", "C", "C", "C", "C", "C", "C", "C", "C", "C", "C", "C", "C", "C", "C", "C", "C", "C", "Rh", "Rh", "La", "Rh", "Rh", "Rh", "La", "Rh", "La", "Rh", "Rh", "Rh", "Rh", "La", "Rh", "Rh", "Rh", "Rh", "La", "Rh", "La"], "cartesian_positions_angstrom": [[-1.242, 3.565, -15.091], [2.512, 1.398, -14.839], [0.024, 1.384, -14.796], [1.258, 3.64, -12.936], [-1.266, 2.246, -12.701], [1.259, 0.727, -12.227], [-1.255, 2.186, -10.585], [0.042, 0.025, -10.509], [2.487, 0.021, -10.503], [1.263, 2.148, -10.505], [2.534, 2.907, -10.094], [3.782, 0.742, -10.098], [-0.007, 2.904, -10.096], [1.264, 0.733, -9.936], [2.528, 2.91, -8.487], [3.782, 0.734, -8.49], [0.004, 2.913, -8.491], [1.262, 0.729, -8.424], [1.268, 3.64, -7.985], [2.528, 1.46, -7.96], [-1.252, 3.632, -7.96], [-0.0, 1.463, -7.962], [1.26, 3.636, -6.427], [2.524, 1.454, -6.414], [-0.004, 1.461, -6.418], [-1.256, 3.63, -6.416], [2.521, -0.002, -5.905], [1.26, 2.183, -5.908], [0.002, 0.004, -5.913], [-1.258, 2.183, -5.894], [2.522, 0.002, -4.362], [1.264, 2.18, -4.364], [0.009, 0.004, -4.369], [-1.255, 2.184, -4.354], [1.263, 0.728, -3.848], [0.008, 2.909, -3.849], [3.786, 0.726, -3.85], [2.52, 2.914, -3.851], [1.259, 0.727, -2.313], [0.0, 2.907, -2.313], [3.777, 0.727, -2.313], [2.518, 2.907, -2.313], [2.518, 1.454, -1.799], [1.259, 3.634, -1.799], [0.0, 1.454, -1.799], [-1.259, 3.634, -1.799], [2.518, 1.454, -0.257], [1.259, 3.634, -0.257], [0.0, 1.454, -0.257], [-1.259, 3.634, -0.257], [-1.259, 2.18, 0.257], [-2.518, 4.361, 0.257], [1.259, 2.18, 0.257], [0.0, 4.361, 0.257], [-1.259, 2.18, 1.799], [-2.518, 4.361, 1.799], [1.259, 2.18, 1.799], [0.0, 4.361, 1.799], [0.0, 2.907, 2.313], [1.259, 0.727, 2.313], [2.518, 2.907, 2.313], [3.777, 0.727, 2.313], [0.003, 2.908, 3.847], [1.262, 0.73, 3.854], [2.523, 2.911, 3.849], [3.777, 0.731, 3.846], [1.262, 3.638, 4.351], [-0.004, 1.457, 4.361], [2.526, 1.46, 4.359], [-1.254, 3.63, 4.362], [1.258, 3.634, 5.901], [-0.003, 1.454, 5.913], [2.519, 1.458, 5.909], [-1.26, 3.635, 5.913], [2.514, 0.006, 6.405], [1.259, 2.176, 6.406], [0.001, 0.001, 6.412], [-1.26, 2.182, 6.447], [2.518, 0.006, 7.947], [1.261, 2.173, 7.946], [0.006, 0.001, 7.961], [-1.256, 2.181, 8.118], [0.054, 2.938, 8.463], [3.778, 0.671, 8.475], [2.468, 2.931, 8.471], [1.263, 0.726, 8.473], [1.248, 3.626, 10.2], [1.374, 0.794, 10.591], [-1.226, 2.196, 10.901], [2.474, 4.336, 12.644], [-0.023, 4.328, 12.973], [1.23, 2.172, 12.976], [3.731, 2.151, 14.508], [1.197, 0.687, 15.248], [1.2, 3.598, 16.072], [2.448, 1.421, 17.608], [-1.318, 3.596, 17.637], [-0.07, 1.409, 17.632], [3.696, 2.122, 19.857], [1.186, 3.59, 19.863], [1.193, 0.702, 19.87], [-1.326, 3.588, 22.07], [-0.077, 1.399, 22.108], [2.443, 1.411, 22.119], [1.184, 3.581, 23.669], [3.703, 2.15, 24.476], [1.187, 0.655, 25.228]]}, "structure_relaxed_in_r2scan": {"lattice_angstrom": [[5.035, 0.0, 0.0], [-2.518, 4.361, 0.0], [-2.628, 1.347, 41.901]], "species": ["Rh", "Rh", "Rh", "La", "Rh", "Rh", "C", "C", "C", "C", "C", "C", "C", "C", "C", "C", "C", "C", "C", "C", "C", "C", "C", "C", "C", "C", "C", "C", "C", "C", "C", "C", "C", "C", "C", "C", "C", "C", "C", "C", "C", "C", "C", "C", "C", "C", "C", "C", "C", "C", "C", "C", "C", "C", "C", "C", "C", "C", "C", "C", "C", "C", "C", "C", "C", "C", "C", "C", "C", "C", "C", "C", "C", "C", "C", "C", "C", "C", "C", "C", "C", "C", "C", "C", "C", "C", "Rh", "Rh", "La", "Rh", "Rh", "Rh", "La", "Rh", "La", "Rh", "Rh", "Rh", "Rh", "La", "Rh", "Rh", "Rh", "Rh", "La", "Rh", "La"], "cartesian_positions_angstrom": [[-1.266, 3.559, -15.056], [2.484, 1.398, -14.773], [0.002, 1.396, -14.848], [1.272, 3.643, -12.853], [-1.233, 2.258, -12.722], [1.267, 0.726, -12.233], [-1.255, 2.18, -10.592], [0.048, 0.026, -10.514], [2.479, 0.024, -10.516], [1.265, 2.132, -10.513], [2.535, 2.902, -10.105], [3.78, 0.742, -10.108], [-0.008, 2.899, -10.106], [1.265, 0.728, -9.921], [2.522, 2.917, -8.493], [3.785, 0.736, -8.497], [0.009, 2.918, -8.495], [1.263, 0.732, -8.423], [1.265, 3.645, -7.988], [2.529, 1.464, -7.97], [-1.252, 3.633, -7.963], [0.001, 1.468, -7.965], [1.258, 3.639, -6.428], [2.521, 1.459, -6.426], [-0.007, 1.461, -6.42], [-1.259, 3.632, -6.419], [2.518, 0.004, -5.91], [1.259, 2.185, -5.913], [-0.0, 0.004, -5.911], [-1.262, 2.183, -5.904], [2.523, 0.0, -4.366], [1.26, 2.184, -4.367], [-0.0, 0.002, -4.366], [-1.257, 2.181, -4.368], [1.262, 0.728, -3.857], [-0.001, 2.908, -3.854], [3.779, 0.731, -3.853], [2.522, 2.908, -3.855], [1.259, 0.727, -2.313], [0.0, 2.907, -2.313], [3.777, 0.727, -2.313], [2.518, 2.907, -2.313], [2.518, 1.454, -1.799], [1.259, 3.634, -1.799], [0.0, 1.454, -1.799], [-1.259, 3.634, -1.799], [2.518, 1.454, -0.257], [1.259, 3.634, -0.257], [0.0, 1.454, -0.257], [-1.259, 3.634, -0.257], [-1.259, 2.18, 0.257], [-2.518, 4.361, 0.257], [1.259, 2.18, 0.257], [0.0, 4.361, 0.257], [-1.259, 2.18, 1.799], [-2.518, 4.361, 1.799], [1.259, 2.18, 1.799], [0.0, 4.361, 1.799], [0.0, 2.907, 2.313], [1.259, 0.727, 2.313], [2.518, 2.907, 2.313], [3.777, 0.727, 2.313], [-0.0, 2.908, 3.854], [1.259, 0.728, 3.865], [2.516, 2.906, 3.854], [3.775, 0.727, 3.854], [1.258, 3.635, 4.364], [-0.007, 1.457, 4.369], [2.523, 1.457, 4.373], [-1.26, 3.628, 4.366], [1.259, 3.633, 5.902], [-0.001, 1.456, 5.92], [2.518, 1.454, 5.923], [-1.261, 3.631, 5.918], [2.513, -0.001, 6.407], [1.258, 2.178, 6.412], [0.003, 0.003, 6.409], [-1.259, 2.181, 6.453], [2.512, 0.005, 7.954], [1.261, 2.172, 7.957], [0.007, 0.007, 7.959], [-1.258, 2.181, 8.142], [0.051, 2.937, 8.479], [3.776, 0.67, 8.482], [2.467, 2.939, 8.481], [1.262, 0.726, 8.472], [1.268, 3.642, 10.162], [1.324, 0.792, 10.623], [-1.241, 2.21, 10.914], [2.367, 4.32, 12.625], [-0.117, 4.308, 13.096], [1.153, 2.134, 12.987], [3.629, 2.149, 14.574], [1.079, 0.703, 15.349], [1.106, 3.601, 16.153], [2.367, 1.421, 17.74], [-1.401, 3.592, 17.715], [-0.148, 1.408, 17.783], [3.57, 2.17, 19.954], [1.117, 3.586, 19.976], [1.175, 0.638, 19.998], [-1.388, 3.581, 22.207], [-0.134, 1.402, 22.173], [2.389, 1.394, 22.228], [1.141, 3.562, 23.813], [3.667, 2.129, 24.625], [1.137, 0.621, 25.36]]}}], "notes_on_the_results": {"notes": ["the search could add or remove atoms at the chemical potentials given, as if from a reservoir, and the interface energy includes what that gained; had the two crystals been their only source, with pure elements left over, the same cells would give 3.48 J/m², or less if those elements reacted in turn"]}, "run_times": ["structure search with the learned potential PET-MAD, 4 runs (107 to 185 atoms): 496 to 1,008 s each on 16 vCPUs (AMD EPYC, Intel Xeon).", "r²SCAN relaxation in our DFT code, 4 runs (107 to 185 atoms): 400 to 807 s each on 16 vCPUs (AMD EPYC, Intel Xeon).", "r²SCAN single point in our DFT code (185 atoms): 994 s on 16 vCPUs (AMD EPYC).", "r²SCAN single point in our DFT code, 3 runs (107 to 185 atoms): 68 to 704 s each on 16 vCPUs (AMD EPYC, Intel Xeon)."]}